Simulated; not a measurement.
{"formula": "Yb2Pd3AuSi4", "space_group": "P-4m2", "property": "plasma frequency and Fermi velocity", "method": {"name": "r²SCAN", "program": "The DFT code and BoltzTraP2 26.3.1", "known_error": "In our tests on 28 metals, its plasma frequencies missed the measured ones by 13% in the median and were mostly too high, most of all in the magnets Fe and FeSn, at 1.7 and 2.6 times the measured."}, "notes": ["BoltzTraP2 interpolated the bands from 720 irreducible k-points. The sums over the Fermi surface are at 300 K, without spin–orbit coupling. The plasma frequency is Drude's, unscreened. All electrons are taken to have one mean free path λ, which isn't calculated. Correlations that make electrons heavier are left out.", "The remaining notes are on the crystal's structure and ground state.", "r²SCAN binds trivalent Yb too weakly, by about 0.6 eV for each Yb atom beyond its usual error, and divalent YbCl₂ by 0.4, in our tests against measurement. It also puts Yb's filled 4f levels too high, which narrows the gap of a compound of divalent Yb or closes it."], "caution": "The crystal's structure or ground state is in some doubt; see the notes after the results.", "values": {"plasma_frequency_eV": 4.18, "rms_fermi_velocity_1e5_m_per_s": 4.37, "resistivity_times_mean_free_path_1e-16_ohm_m2": 13.5, "lowest_plasma_frequency_eV": 3.9, "highest_plasma_frequency_eV": 4.31, "resistivity_times_mean_free_path_along_best_axis_1e-16_ohm_m2": 13.2, "resistivity_times_mean_free_path_along_worst_axis_1e-16_ohm_m2": 14.0}, "structure": {"cell": {"a": 4.181, "c": 9.916}, "sites": [["Yb", "2g", 0, 0.5, 0.2483], ["Pd", "1a", 0, 0, 0], ["Pd", "1b", 0.5, 0.5, 0], ["Pd", "1c", 0.5, 0.5, 0.5], ["Au", "1d", 0, 0, 0.5], ["Si", "2g", 0, 0.5, 0.6382], ["Si", "2g", 0, 0.5, 0.8718]], "relaxed_in": "r²SCAN", "starting_structure": "a guess, made by putting other elements into another crystal's structure, and relaxing or resizing it with learned potentials"}, "ground_state": {"method": "r²SCAN", "program": "dft", "energy_above_hull_meV_per_atom": 0, "magnetic_order": "none"}, "notes_on_the_results": {"notes": ["The plasma frequency is 4.31 eV in the ab plane and 3.90 along c, with a root mean square of 4.18. On their own k-mesh, these sums have 0.61 states per eV and atom at the Fermi level.", "The resistivity times λ is 13.2 × 10⁻¹⁶ Ω m² in the ab plane and 14.0 along c, with a harmonic mean of 13.5.", "The remaining notes are on the crystal's structure and ground state.", "Spin–orbit coupling takes the ground state's density of states at the Fermi level from 0.64 to 1.25 per eV per atom. So large a change may come from a sharp peak, and is then unreliable."]}, "run_times": {"this_property": ["r²SCAN single point with band energies (10 atoms, 256 k-points, bands at 56 k-points): 31 s on 4 vCPUs (Intel Xeon).", "r²SCAN single point with band energies, 6 runs (10 atoms, 256 k-points): from 21 s (bands at 126 k-points) to 42 s (bands at 320 k-points) on 16 vCPUs (Intel Xeon), summing to 3.3 min.", "BoltzTraP2, band interpolation and Boltzmann transport, 4 runs (10 atoms, 20 bands): from 14 s (126 irreducible k-points) to 28 s (720 irreducible k-points) on 4 vCPUs (AMD EPYC), summing to 87 s.", "Together these used 61 vCPU-minutes."]}}